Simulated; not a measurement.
{"formula": "C24H30Cl2N2O6", "space_group": "P-1", "property": "band gap", "method": {"name": "HSE06, without phonons or spin–orbit coupling, but for the values that name the coupling", "program": "dft", "known_error": "In our tests on crystals of molecules or rare-gas atoms, HSE06's gap was 2 to 4.6 eV narrower than our G₀W₀'s and 3.8 narrower than one measured band gap, though 0.3 above one edge of absorption."}, "notes": ["HSE06's band edges were sought on its k-mesh, at points where the ground state's bands lie at or near their edges, and where its own levels pointed to a narrower gap. So a place that symmetry doesn't fix is usually taken from those bands, and is only rough.", "Coordinates of k are in the reciprocal axes of the conventional cell."], "structure": {"cell": {"a": 4.997, "b": 8.067, "c": 15.766, "alpha": 75.39, "beta": 89.38, "gamma": 74.97}, "sites": [["C", "2i", 0.0116, 0.4238, 0.3103], ["C", "2i", 0.0633, 0.4927, 0.5448], ["C", "2i", 0.0847, 0.7692, 0.0551], ["C", "2i", 0.1025, 0.3224, 0.1698], ["C", "2i", 0.1022, 0.0356, 0.753], ["C", "2i", 0.1108, 0.0725, 0.834], ["C", "2i", 0.116, 0.813, 0.1398], ["C", "2i", 0.1352, 0.883, 0.3023], ["C", "2i", 0.1375, 0.4074, 0.4005], ["C", "2i", 0.2178, 0.3262, 0.2567], ["C", "2i", 0.356, 0.7371, 0.1953], ["C", "2i", 0.3649, 0.7709, 0.277], ["H", "2i", 0.0609, 0.436, 0.7253], ["H", "2i", 0.1342, 0.3518, 0.58], ["H", "2i", 0.1712, 0.629, 0.6823], ["H", "2i", 0.2085, 0.2667, 0.4361], ["H", "2i", 0.2084, 0.2218, 0.0709], ["H", "2i", 0.2485, 0.5431, 0.5363], ["H", "2i", 0.2779, 0.946, 0.7332], ["H", "2i", 0.2962, 0.0131, 0.8771], ["H", "2i", 0.3049, 0.188, 0.2935], ["H", "2i", 0.2871, 0.6639, 0.9611], ["H", "2i", 0.3231, 0.4573, 0.3928], ["H", "2i", 0.396, 0.3826, 0.2433], ["H", "2i", 0.5028, 0.693, 0.04], ["H", "2i", 0.4528, 0.2902, 0.6787], ["H", "2i", 0.465, 0.3533, 0.8232], ["O", "2i", 0.1353, 0.601, 0.8602], ["O", "2i", 0.1541, 0.2005, 0.9789], ["O", "2i", 0.2882, 0.2255, 0.1294], ["N", "2i", 0.3111, 0.6952, 0.0188], ["Cl", "2i", 0.1469, 0.9204, 0.4061]], "relaxed_in": "r²SCAN+rVV10", "starting_structure": "a measured one from the Crystallography Open Database"}, "values": {"band_gap_eV": 4.71, "gap_type": "indirect", "valence_top_at": "zone-boundary point k = (0, 0.5, 0)", "conduction_bottom_at": "zone-boundary point k = (0.5, 0, −0.5)", "least_direct_gap_eV": 4.75, "least_direct_gap_at": "near k = (0.5, 0.27, 0.25)", "band_gap_with_spin_orbit_eV": 4.71}, "ground_state": {"method": "r²SCAN+rVV10", "program": "dft", "energy_above_hull_meV_per_atom": 162, "band_gap_eV": 3.91, "magnetic_order": "none"}, "notes_on_the_results": {"notes": ["Spin–orbit coupling doesn't change the gap in r²SCAN on this structure, and so is taken not to change HSE06's.", "The remaining notes are on the crystal's structure and ground state.", "Its volume ends 6% smaller than in the measured structure from which it began. The calculation leaves out thermal and zero-point expansion."]}, "run_times": {"this_property": ["HSE06 single point with band energies (64 atoms, 12 k-points, bands at 8 k-points): 59 s on 16 vCPUs (Intel Xeon).", "r²SCAN single point, 2 runs (64 atoms): 18 s (24 k-points) and 26 s (80 k-points) on 16 vCPUs (Intel Xeon).", "r²SCAN single point with band energies, 2 runs (64 atoms, 24 k-points): 14 s (bands at 66 k-points) and 23 s (bands at 75 k-points) on 16 vCPUs.", "r²SCAN+SOC single point with band energies (64 atoms, 24 k-points, with a search for the band edges over many further k-points): 43 s on 16 vCPUs (Intel Xeon).", "Together these used 49 vCPU-minutes.", "Of these, the runs added for a study of the band edges with spin–orbit coupling (methods run: r²SCAN, r²SCAN+SOC) used 33 vCPU-minutes.", "A calculation may also rest on runs that weren't added for it."]}}